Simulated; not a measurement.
{"formula": "Ge2SiO6", "space_group": "C2/c", "property": "point defect", "of": {"defect": "Si on Ge's site"}, "method": {"name": "HSE06 supercell at one k-point, with the atoms held where r²SCAN left them after a search in PBEsol, and corrected for its size", "program": "VASP 6.6.1, with our DFT code for the band gap and the permittivities, and pydefect 0.10.1 for the correction"}, "notes": ["Charges from +2 to −2 were calculated, in a supercell of 72 atoms whose images lie 10.6 Å apart. There, at one mean-value k-point, away from Γ, VASP relaxed 15 defect structures with PBEsol, and then, with r²SCAN, the best at each charge that the defect held. A relaxation stops, often at its first step in the second functional, once it is predicted to gain under 4 meV more in the first or 8 meV in the second, and that gain is counted. One that runs out of steps may have up to 50 meV left. The size correction (after Kumagai and Oba) uses a static permittivity of 4.0 to 5.1 by axis.", "An electron that might trap itself beside it wasn't sought.", "The remaining notes are on the crystal's structure and ground state.", "The crystal's structure is within 0.1 Å of space group Ibam.", "The gap in r²SCAN is typically 20 to 30% too narrow, by our tests."], "caution": "Some of these results are doubtful; see the notes after them.", "values": {"stable_charges": null, "transition_levels": null}, "structure": {"cell": {"a": 10.689, "b": 11.198, "c": 5.162, "beta": 118.77}, "sites": [["Ge", "8f", 0.2495, 0.0839, 0.378], ["Si", "4e", 0, 0.2509, 0.25], ["O", "8f", 0.0983, 0.3329, 0.537], ["O", "8f", 0.0989, 0.169, 0.1604], ["O", "8f", 0.2485, 0.0496, 0.7076]], "relaxed_in": "r²SCAN", "starting_structure": "a calculated one from the Alexandria database"}, "ground_state": {"method": "r²SCAN", "program": "our DFT code", "energy_above_hull_meV_per_atom": 76, "magnetic_order": "none"}, "notes_on_the_results": {"notes": ["VASP then ran HSE06 on two of the defect's structures and on the perfect cell, with the atoms held. Those are the states that were stable in r²SCAN or might become so, and the hybrid hasn't tested any other charge. The valence-band top is the perfect cell's highest level, moved by r²SCAN's step from its k-point to the true top, and the gap of 5.9 eV is HSE06's by our DFT code.", "Its levels in HSE06 aren't settled, since the study in r²SCAN, with self-interaction taken out, traps a hole on it, and the hybrid binds it less than that study does, and by under 0.6 eV if at all, on a structure from that study.", "Counting from the valence-band top, the study from r²SCAN's energies, in the same gap, has (+1/0) at 0.76 eV. That study's energy at a charge of +1 isn't plain r²SCAN's, whose self-interaction tends to spread a carrier. The trapped hole's energy is taken from its orbital, as calculated in the same structure without that carrier. Not all of that study's levels are settled.", "These further numbers aren't settled. By HSE06's own states, at +1 and 0, (+1/0) lies 0.25 eV inside the valence band, and the charge is 0 throughout the gap."], "on_the_method": {"known_error": "This sort of defect wasn't checked systematically, but donors' levels deeper than 0.1 eV were 0.3 eV from measured ones on average, and anion vacancies' 0.5 eV."}}, "run_times": {"this_property": ["Our DFT code, r²SCAN single point, 2 runs (18 atoms): 11 s (45 k-points) and 33 s (144 k-points) on 4 vCPUs (Intel Xeon).", "Our DFT code, HSE06 single point with band energies (18 atoms, 18 k-points, bands at 1 k-point): 44 s on 16 vCPUs (AMD EPYC).", "Our DFT code, r²SCAN single point with band energies (18 atoms, 81 k-points, bands at 4 k-points): 22 s on 4 vCPUs (Intel Xeon Platinum 8488C).", "Our DFT code, r²SCAN DFPT Γ-point phonons, permittivity and Born charges with their ground state (18 atoms, 45 k-points, further k-points of its own for the field's response): 25 s on 16 vCPUs (AMD EPYC).", "pydefect, finite-size charge corrections, 18 runs: 2 to 6 s each on 4 vCPUs, summing to 63 s.", "Its runs, timed or not, include those on the perfect crystal, and the semilocal search for the defect's structures."]}}